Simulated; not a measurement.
{"material": "amorphous SiO₂/largely crystalline HfO₂ with an oxide layer of 75% Mg and 25% B", "family": "dipole layers between amorphous silica and largely crystalline hafnia", "design": {"dopant": "Mg", "codopant": "B", "share": 25}, "added_cations_1e14_per_cm2": {"B": 1.81, "Mg": 5.44}, "method": "Learned potentials made this structure. NEP89 quenched the two films, and PET-MAD relaxed them, and then, with every mass set to 25 u, melted the middle of the stack at 5000 K, held it at 3200 K for 4.5 ps, cooled it to 1400 K in 9 ps and then to 100 K, and relaxed it. r²SCAN at 500 eV (PAW, Γ point, dipole correction) then relaxed it for up to 12 steps, towards 0.12 eV/Å. Atoms tagged 0 stayed where the potentials put them, and those tagged 2 moved as one body. The undoped stacks' and crystalline oxides' values were calculated beforehand in the DFT code, with the same PAW files. A threshold shift is the vacuum step of a blank, which is the same stack with a layer of HfO₂, less this stack's.", "check_against_measurements": "This method missed its check: for six elements, differences between mean shifts were 0.32 V off, where 0.25 was allowed and predicting no change gives 0.44. That supports a large change's direction, and not its size. The other quantities are unchecked.", "limits": "There is no silicon channel, gate metal or fixed charge, and the layer was put at the interface by hand. The potentials have no explicit long-range electrostatics. PET-MAD's energies favour large dipoles more than r²SCAN's do, so it probably exaggerates differences between layers. The slab's free faces can set its gap. The melt's height is fixed by an assumed volume for each oxide, which the added thickness mostly repeats.", "note": "This is one small glass. Its step scatters from glass to glass by 0.6 to 1.2 V, depending on the layer, so only the mean of many is a prediction. A state's shares are as the DFT code divides it among the atoms, and another division would give other shares.", "zero_of_the_shifts": "The blank only adds HfO₂ to HfO₂, which should shift nothing, yet its vacuum step lies 0.26 ± 0.05 V from that of the stack with no layer, for an unknown cause. So the zero of these shifts is unsure by about that much, and those from the blank were mostly more negative than the measured ones. This layer's mean shift is negative from the blank and positive from the stack with no layer, so the calculation doesn't show which way it moves a threshold.", "threshold_shift_of_all_cells_V": {"mean": -0.248, "standard_error": 0.075, "cells": 127, "mean_from_the_stack_with_no_layer": 0.017}, "r2SCAN": {"vacuum_step_hafnia_less_silica_eV": -1.38, "slab_gap_eV": 4.32, "highest_filled_state_shares": {"Si": 0.01, "O": 0.94, "Hf": 0.04, "Mg": 0.01, "B": 0.0}, "lowest_empty_state_shares": {"Si": 0.0, "O": 0.39, "Hf": 0.61, "Mg": 0.0, "B": 0.0}, "threshold_shift_V": -0.016, "largest_force_left_eV_per_angstrom": 0.078, "dopants": {"B": {"effective_coordination_number": 2.96, "oxygen_bond_angstrom": 1.369, "share_of_its_oxygens_on_Si": 0.5, "share_of_its_oxygens_on_Hf": 0.5}, "Mg": {"effective_coordination_number": 4.12, "oxygen_bond_angstrom": 2.006, "share_of_its_oxygens_on_Si": 0.47, "share_of_its_oxygens_on_Hf": 0.53}}, "Si_O_Si_bridges": 42, "oxygens_on_one_Si": 12, "O_O_bonds": 0}, "structure_from_the_learned_potentials": {"cell_angstrom": [10.5, 10.5, 28.0], "elements": "Si O O Si O O O O O O O O O O Si O O O O Si O Si O Si O O O Si O O Si O Si Si O O O O O Si O O Si Si Si Si Si O O O O O O Si Si O O O Si Si Si Si O O O O O O Si Si O O O O Hf O O Hf Hf O O Hf O O O O O Hf Hf O O Hf Hf O O Hf O O O O O Hf O O O Hf Hf Hf O O Hf O O O Hf O O O O O O O O Hf O Hf Hf Hf Hf O O O O O O O O Hf Hf Hf Hf O O O Mg Mg B O Mg O O O O Mg Mg O O Mg B O O", "tags": "10011111001101001000000010101101100110010001010000011001001111001111100122122122222111111222112121112121222112121222112211221121211122121222111111111111111111111", "positions_angstrom": [[5.591, 5.658, 9.886], [6.033, 1.217, 6.314], [3.886, 8.082, 8.63], [7.377, 2.026, 12.639], [0.636, 2.133, 11.63], [0.104, 7.331, 11.568], [10.403, 0.849, 9.325], [6.489, 4.371, 10.384], [4.447, 2.524, 8.041], [1.002, 2.716, 5.278], [8.223, 3.274, 12.062], [4.171, 5.397, 10.674], [8.086, 0.843, 8.0], [1.77, 7.985, 9.903], [3.244, 1.565, 8.571], [6.092, 9.52, 7.847], [1.61, 3.356, 13.865], [9.304, 9.105, 8.049], [6.905, 5.936, 6.043], [1.547, 9.244, 5.881], [5.449, 5.414, 8.293], [9.769, 4.477, 8.51], [0.288, 3.91, 7.41], [2.596, 6.413, 6.004], [6.536, 9.63, 12.199], [10.462, 9.365, 5.602], [8.477, 9.987, 10.416], [6.982, 0.121, 7.017], [2.708, 3.774, 11.512], [6.267, 1.574, 11.486], [2.14, 1.703, 5.892], [8.641, 5.653, 11.156], [4.875, 6.191, 13.804], [4.805, 9.402, 8.818], [7.857, 9.764, 5.948], [8.886, 3.538, 9.501], [3.688, 5.272, 13.043], [8.753, 5.523, 7.82], [1.642, 5.239, 5.406], [1.299, 3.457, 12.291], [5.622, 3.816, 6.142], [9.032, 7.354, 5.986], [8.516, 5.862, 6.256], [8.157, 9.848, 12.011], [4.952, 2.414, 6.49], [1.002, 0.989, 10.533], [9.152, 8.893, 6.414], [4.192, 6.049, 5.985], [2.104, 0.169, 5.34], [2.278, 7.878, 5.299], [9.487, 4.816, 5.395], [2.468, 1.508, 10.0], [0.955, 10.032, 11.256], [5.515, 5.344, 6.658], [2.284, 7.912, 8.382], [4.979, 9.854, 10.371], [2.138, 6.531, 7.559], [2.01, 1.713, 7.528], [9.086, 10.456, 8.975], [1.31, 8.434, 11.407], [10.263, 5.843, 11.058], [8.025, 4.192, 10.745], [3.814, 0.082, 8.408], [1.738, 9.137, 7.485], [0.178, 5.403, 9.548], [8.495, 8.415, 12.641], [6.202, 7.046, 10.307], [8.42, 0.756, 12.784], [5.426, 0.193, 11.659], [0.465, 4.179, 5.82], [3.65, 2.209, 5.543], [5.023, 7.66, 13.199], [7.326, 9.882, 22.656], [2.078, 2.871, 22.673], [7.391, 8.329, 18.416], [2.078, 9.875, 22.661], [4.521, 6.368, 22.722], [2.247, 4.461, 18.61], [5.95, 2.871, 21.182], [9.765, 2.875, 22.719], [7.325, 2.878, 22.649], [0.705, 9.876, 21.19], [9.767, 6.378, 22.713], [1.364, 6.287, 18.985], [0.85, 2.928, 19.065], [2.937, 10.124, 17.586], [3.989, 7.52, 18.175], [7.604, 4.45, 14.985], [7.569, 4.468, 18.591], [2.078, 6.378, 22.672], [4.521, 2.866, 22.717], [0.707, 2.877, 21.198], [4.772, 2.856, 17.1], [1.379, 4.141, 16.764], [10.09, 4.626, 20.904], [2.231, 8.158, 18.569], [2.114, 8.123, 20.71], [6.512, 6.315, 18.912], [6.332, 5.511, 13.7], [4.138, 3.487, 15.315], [7.362, 8.125, 20.705], [2.427, 4.715, 15.046], [10.088, 8.127, 20.898], [9.201, 7.804, 17.766], [2.117, 4.628, 20.717], [8.62, 8.126, 22.287], [3.37, 1.118, 22.295], [7.146, 1.114, 18.494], [1.146, 8.062, 16.961], [7.364, 4.633, 20.7], [1.84, 1.091, 18.558], [4.521, 9.868, 22.72], [0.872, 9.793, 19.076], [9.767, 9.876, 22.712], [8.617, 1.126, 22.284], [7.361, 1.126, 20.698], [0.398, 1.087, 17.12], [6.528, 4.582, 16.739], [10.089, 1.129, 20.9], [4.834, 1.119, 20.898], [6.164, 9.888, 19.1], [6.283, 1.618, 16.843], [4.839, 4.622, 20.907], [3.37, 8.118, 22.295], [8.4, 10.184, 17.846], [5.186, 6.434, 17.132], [8.617, 4.626, 22.287], [10.156, 9.505, 17.078], [5.951, 9.872, 21.187], [6.078, 2.99, 19.037], [9.042, 3.179, 15.485], [4.193, 6.208, 15.298], [2.114, 1.131, 20.71], [4.837, 8.12, 20.904], [8.581, 2.6, 18.445], [7.327, 6.377, 22.666], [10.131, 9.025, 15.175], [0.708, 6.376, 21.195], [5.956, 6.372, 21.192], [3.373, 4.619, 22.3], [10.064, 3.04, 17.125], [8.745, 6.029, 15.142], [6.452, 7.906, 16.765], [3.283, 2.47, 18.394], [3.775, 9.138, 13.479], [9.095, 7.691, 14.266], [3.548, 4.818, 11.708], [4.356, 0.413, 12.844], [6.661, 7.579, 12.055], [9.327, 4.908, 17.76], [4.006, 4.807, 17.768], [3.92, 1.04, 15.956], [6.606, 2.54, 13.956], [4.691, 1.84, 14.295], [10.236, 6.36, 16.676], [1.217, 6.256, 15.049], [3.084, 9.398, 15.286], [1.523, 8.191, 14.918], [3.356, 10.34, 16.241], [2.144, 8.341, 12.78], [0.383, 4.772, 12.093]]}, "structure_after_r2SCAN": {"cell_angstrom": [10.5, 10.5, 28.0], "elements": "Si O O Si O O O O O O O O O O Si O O O O Si O Si O Si O O O Si O O Si O Si Si O O O O O Si O O Si Si Si Si Si O O O O O O Si Si O O O Si Si Si Si O O O O O O Si Si O O O O Hf O O Hf Hf O O Hf O O O O O Hf Hf O O Hf Hf O O Hf O O O O O Hf O O O Hf Hf Hf O O Hf O O O Hf O O O O O O O O Hf O Hf Hf Hf Hf O O O O O O O O Hf Hf Hf Hf O O O Mg Mg B O Mg O O O O Mg Mg O O Mg B O O", "tags": "10011111001101001000000010101101100110010001010000011001001111001111100122122122222111111222112121112121222112121222112211221121211122121222111111111111111111111", "positions_angstrom": [[5.622, 5.668, 9.866], [6.033, 1.217, 6.314], [3.886, 8.082, 8.63], [7.515, 1.885, 12.558], [0.613, 2.048, 11.565], [0.242, 7.175, 11.725], [10.427, 0.777, 9.309], [6.49, 4.37, 10.419], [4.447, 2.524, 8.041], [1.002, 2.716, 5.278], [8.266, 3.233, 12.063], [4.167, 5.437, 10.574], [8.086, 0.843, 8.0], [1.699, 7.898, 9.871], [3.244, 1.565, 8.571], [6.092, 9.52, 7.847], [1.829, 3.116, 13.676], [9.304, 9.105, 8.049], [6.905, 5.936, 6.043], [1.547, 9.244, 5.881], [5.449, 5.414, 8.293], [9.769, 4.477, 8.51], [0.288, 3.91, 7.41], [2.596, 6.413, 6.004], [6.636, 9.531, 12.212], [10.462, 9.365, 5.602], [8.476, 9.917, 10.371], [6.982, 0.121, 7.017], [2.605, 3.844, 11.272], [6.421, 1.457, 11.384], [2.14, 1.703, 5.892], [8.67, 5.634, 11.194], [5.072, 5.901, 13.657], [4.805, 9.402, 8.818], [7.857, 9.764, 5.948], [8.88, 3.542, 9.503], [3.868, 4.99, 12.908], [8.753, 5.523, 7.82], [1.642, 5.239, 5.406], [1.332, 3.356, 12.179], [5.622, 3.816, 6.142], [9.032, 7.354, 5.986], [8.516, 5.862, 6.256], [8.258, 9.735, 11.975], [4.952, 2.414, 6.49], [1.022, 0.892, 10.513], [9.152, 8.893, 6.414], [4.192, 6.049, 5.985], [2.104, 0.169, 5.34], [2.278, 7.878, 5.299], [9.487, 4.816, 5.395], [2.482, 1.444, 10.004], [0.993, 9.935, 11.259], [5.515, 5.344, 6.658], [2.284, 7.912, 8.382], [5.045, 9.773, 10.358], [2.138, 6.531, 7.559], [2.01, 1.713, 7.528], [9.083, 10.44, 8.96], [1.396, 8.348, 11.396], [10.307, 5.739, 11.087], [8.029, 4.176, 10.761], [3.814, 0.082, 8.408], [1.738, 9.137, 7.485], [0.192, 5.376, 9.562], [8.63, 8.302, 12.552], [6.29, 7.034, 10.252], [8.587, 0.654, 12.69], [5.562, 0.098, 11.608], [0.465, 4.179, 5.82], [3.65, 2.209, 5.543], [5.2, 7.374, 13.062], [7.629, 9.429, 22.409], [2.381, 2.418, 22.426], [7.692, 7.896, 18.16], [2.382, 9.422, 22.414], [4.825, 5.915, 22.475], [2.49, 4.04, 18.385], [6.254, 2.418, 20.935], [10.069, 2.422, 22.472], [7.629, 2.425, 22.402], [1.009, 9.423, 20.942], [10.07, 5.925, 22.466], [1.628, 5.866, 18.758], [1.095, 2.493, 18.814], [3.255, 9.709, 17.432], [4.265, 7.118, 17.974], [7.877, 4.155, 14.747], [7.854, 4.03, 18.338], [2.381, 5.925, 22.425], [4.825, 2.413, 22.47], [1.011, 2.424, 20.951], [5.023, 2.459, 16.943], [1.603, 3.79, 16.54], [10.394, 4.173, 20.657], [2.499, 7.74, 18.342], [2.417, 7.67, 20.463], [6.801, 5.882, 18.69], [6.516, 5.216, 13.562], [4.336, 3.175, 15.195], [7.666, 7.672, 20.458], [2.678, 4.417, 14.884], [10.392, 7.674, 20.651], [9.498, 7.396, 17.502], [2.42, 4.175, 20.47], [8.924, 7.673, 22.04], [3.673, 0.665, 22.048], [7.42, 0.665, 18.218], [1.441, 7.667, 16.722], [7.667, 4.18, 20.453], [2.096, 0.675, 18.321], [4.824, 9.415, 22.473], [1.133, 9.375, 18.828], [10.07, 9.423, 22.465], [8.92, 0.673, 22.036], [7.664, 0.674, 20.451], [0.685, 0.675, 16.849], [6.806, 4.2, 16.516], [10.393, 0.676, 20.652], [5.138, 0.666, 20.651], [6.472, 9.442, 18.859], [6.492, 1.169, 16.613], [5.143, 4.169, 20.66], [3.673, 7.665, 22.048], [8.657, 9.757, 17.518], [5.458, 6.021, 16.951], [8.921, 4.173, 22.04], [10.43, 9.1, 16.781], [6.255, 9.419, 20.94], [6.359, 2.553, 18.794], [9.298, 2.822, 15.201], [4.394, 5.892, 15.149], [2.417, 0.678, 20.463], [5.141, 7.667, 20.657], [8.843, 2.166, 18.131], [7.631, 5.924, 22.419], [10.479, 8.632, 14.888], [1.012, 5.924, 20.948], [6.26, 5.919, 20.945], [3.676, 4.166, 22.053], [10.322, 2.624, 16.827], [9.042, 5.71, 14.806], [6.735, 7.456, 16.537], [3.532, 2.076, 18.224], [4.049, 8.923, 13.31], [9.683, 7.251, 13.778], [3.563, 4.756, 11.555], [4.46, 0.283, 12.754], [6.871, 7.421, 12.006], [9.578, 4.497, 17.475], [4.265, 4.413, 17.605], [4.097, 0.722, 15.823], [6.739, 2.299, 13.89], [4.849, 1.577, 14.19], [10.458, 5.977, 16.375], [1.442, 5.939, 14.763], [3.438, 9.031, 15.137], [1.88, 7.854, 14.749], [3.649, 9.97, 16.098], [2.368, 8.211, 12.652], [0.32, 4.617, 12.119]]}, "run_times": ["melt and quench of 2 cells with the learned potential PET-MAD, 64 runs (161 atoms): 2,740 to 5,607 s each on 4 vCPUs (AMD EPYC, Intel Xeon).", "r²SCAN relaxation, 128 runs (161 atoms): 110 to 922 s each on 16 vCPUs (AMD EPYC, Intel Xeon).", "HSE06 single point, 4 runs (161 atoms): 529 to 701 s each on 16 vCPUs (AMD EPYC, Intel Xeon)."]}